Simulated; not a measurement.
{"formula": "Cu2V2O7", "space_group": "C2/c", "property": "Bader charges", "method": {"name": "r²SCAN+U (U = 3 eV on Cu and 1 eV on V), with Bader's analysis of the density", "program": "our DFT code", "known_error": "In our tests on over 100 crystals, our DFT code's and VASP's mean charges of an element differed by 0.01 e in the median, and by about 0.3 e at most, in perchlorates, where our DFT code's match a calculation with all the electrons."}, "notes": ["Sites are numbered by element in the order of the structure's list, and are given only where an element's atoms differ by 0.05 e or more.", "A Bader charge is not an oxidation state: in a salt it's usually smaller, and in an alloy it also counts how the atoms share the space.", "Our own script averages the atoms' charges, and gives any maximum of the density on a bond between two like atoms of a non-metal or metalloid to those atoms.", "The remaining notes are on the crystal's structure and ground state.", "A crystal with this formula and space group has been made, but this one began from another, predicted structure, and needn't have the same arrangement of atoms.", "In our tests on ten oxides and oxychlorides of divalent Cu, the gap in r²SCAN with a U missed measured ones by 0.4 eV on average, and was from 1.0 too narrow to 0.4 too wide.", "r²SCAN+U can choose the wrong magnetic order, or give one to a crystal that really has none."], "values": {"mean_charges_e": {"Cu": 1.23, "V": 2.33, "O": -1.02}, "charges_of_unlike_sites_e": {"O1": -1.03, "O2": -0.93, "O3": -1.06, "O4": -1.06}, "mean_basin_volumes_Å3": {"Cu": 11.8, "V": 6.8, "O": 13.6}}, "structure": {"cell": {"a": 7.599, "b": 10.371, "c": 6.959, "beta": 105.42}, "sites": [["Cu", "8f", 0.2195, 0.0154, 0.0445], ["V", "8f", 0.2109, 0.244, 0.7035], ["O", "4e", 0, 0.7086, 0.25], ["O", "8f", 0.1354, 0.1774, 0.1232], ["O", "8f", 0.1839, 0.3499, 0.4853], ["O", "8f", 0.2084, 0.077, 0.7825]], "relaxed_in": "r²SCAN+U (U = 3 eV on Cu and 1 eV on V)", "starting_structure": "a calculated one from the Alexandria database"}, "ground_state": {"method": "r²SCAN+U", "program": "our DFT code", "energy_above_hull_meV_per_atom": 64, "magnetic_order": "antiferromagnetic"}, "notes_on_the_results": {"notes": ["The remaining notes are on the crystal's structure and ground state.", "The crystal lies 64 meV per atom above another structure of this formula, a measured one (COD 9009357) in space group C2/c too but with its atoms arranged differently."]}, "run_times": {"this_property": ["Our DFT code, r²SCAN+U single point with Bader charges (22 atoms, 160 k-points, spin-polarised): 80 s on 16 vCPUs (AMD EPYC)."]}}